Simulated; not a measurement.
{"formula": "Ba3Sr2Cl10", "space_group": "R-3m", "property": "refractive index and optical absorption", "method": {"name": "r²SCAN+rVV10 by independent particles, moved to HSE06's gap, without excitons, local fields, phonons or spin–orbit coupling", "program": "dft", "known_error": "In our tests on 54 crystals with direct gaps over 1.2 eV, it missed the refractive index measured below the gap by 3% on average, while Abbe numbers were about a quarter too high, and absorption near the edge was often only half the measured."}, "notes": ["The onsets rest on HSE06's gap, which is too narrow in such halides, and leave out excitons, which lower a real edge and so take back part of that error. In our tests on five, that gap lay from 1.5 eV under the measured edge of absorption to 0.3 above it.", "Coordinates of k are in the reciprocal axes of the conventional cell.", "The remaining notes are on the crystal's structure and ground state.", "The gap of a halide in r²SCAN+rVV10 is typically 25 to 35% too narrow, by our tests."], "values": {"refractive_index_at_long_wavelengths": 1.7, "electronic_permittivity": 2.88, "refractive_index_at_589_nm": 1.72, "birefringence_at_long_wavelengths": 0.0, "birefringence_at_589_nm": 0.0, "abbe_number": 49, "onset_of_direct_absorption_at_1_per_μm_eV": 7.09, "onset_above_band_gap_eV": 0.39, "onset_of_direct_absorption_at_10_per_μm_eV": 7.5, "direct_absorption_at_589_nm_per_μm": 0, "efficiency_of_an_ideal_solar_cell_0.5_μm_thick_by_direct_absorption_percent": 0.0}, "structure": {"cell": {"a": 5.068, "c": 61.831}, "sites": [["Ba", "3a", 0, 0, 0], ["Ba", "6c", 0, 0, 0.4028], ["Sr", "6c", 0, 0, 0.1979], ["Cl", "6c", 0, 0, 0.0515], ["Cl", "6c", 0, 0, 0.1502], ["Cl", "6c", 0, 0, 0.2461], ["Cl", "6c", 0, 0, 0.3512], ["Cl", "6c", 0, 0, 0.4538]], "relaxed_in": "r²SCAN+rVV10", "starting_structure": "a calculated one, made by putting other elements into a structure from the Materials Project or the Crystallography Open Database and relaxing it with the learned potential PET-OMat"}, "ground_state": {"method": "r²SCAN+rVV10", "program": "dft", "energy_above_hull_meV_per_atom": 22, "magnetic_order": "none"}, "notes_on_the_results": {"notes": ["Every transition is moved up by 0.95 eV, which makes the least direct gap 6.73 eV, as in HSE06. The band gap in HSE06 is 6.69 eV, and without phonons nothing is absorbed between the two.", "The transition across r²SCAN+rVV10's least direct gap, at the zone-boundary point k = (0, 0.5, 1), is forbidden or nearly so: its Kane energy 2|p|²/m is under 0.01 eV. The first transition at that point whose mean Kane energy is 1 eV or more lies 1.53 eV higher.", "Direct absorption that is under 1 per μm, but can still matter in a thick piece, begins at the least direct gap of 6.73 eV.", "The polarisations' onsets lie close together: their spread, from where one reaches 1 per μm to where all do, is 0.05 eV.", "Up to 14 eV, the mean ε₂, smoothed by 0.1 eV, has peaks of 7.1 at 9.1 eV, 3.9 at 11.0 eV and 2.1 at 13.0 eV."]}, "run_times": {"this_property": ["HSE06 single point with band energies (15 atoms, 16 k-points, bands at 2 k-points): 20 s on 16 vCPUs (Intel Xeon).", "r²SCAN+rVV10 single point with independent-particle optics (15 atoms, 49 k-points, 172 bands, k·p interpolation between the k-points): 49 s on 4 vCPUs (Intel Xeon).", "r²SCAN+rVV10 single point with independent-particle optics (15 atoms, 49 k-points, 1 k-point for the optics, 75 empty bands): 29 s on 4 vCPUs (Intel Xeon).", "Together these used 11 vCPU-minutes."]}}